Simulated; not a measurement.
{"material": "amorphous Sb₂₆Ge₈S₆₆", "family": "infrared chalcogenide glasses", "design": {"base": "S", "second": "Ge", "second_percent": 8, "third": "Sb", "third_percent": 26, "fourth": null, "fourth_percent": 0}, "nominal_atomic_percent": {"Ge": 8.0, "S": 66.0, "Sb": 26.0}, "method": "One cell of this glass, which learned potentials quenched from the melt and DFT then relaxed. One cell's values scatter about the glass's. The melts were cooled under a load, which was chosen to bring six trial glasses near their measured densities. So fast a quench leaves more disorder than a real glass has, and the composition may really crystallise or unmix. VASP then calculated the cells in r²SCAN+rVV10 at one k-point, without spin. A cell counts as relaxed if no force is over 0.15 eV/Å. A learned potential proposes how the ions follow a strain or a field, and directions in which it slides are pinned. That can leave one cell's modulus a fifth too high. The moduli are Voigt's averages, an upper bound. Neighbours are counted within 0.4 Å of the sum of their covalent radii but not across four-membered rings, and their means are over the atoms. The mean bond length averages each kind of bond's median. The formation energy is from the elements' crystals and molecules, whose runs had their own cutoff and k-meshes, with no correction. The electrons' responses are plain r²SCAN's. The spectrum is of independent electrons on a finer mesh, with the empty bands raised by HSE06's shift. Tauc's line is fitted where α is 100,000 to 400,000 per cm. The index is at 1550 nm, from that spectrum alone. The index leaves out the defects' absorption, below the Tauc gap or under 0.25 eV in r²SCAN. A nearly gapless cell's index can be a fifth from the others'.", "check_against_measurements": {"summary": "Against measurements on chalcogenide films and glasses, this method's mean error, and its root-mean-square error in a change, were: density 3% low and 4% (32 cases, and 1 with no value); Young's modulus 14% low and 20% (32 cases); index 7% high and 11% (18 cases); dielectric constant κ 4% high and 24% (8 cases, and 2 with no value); Tauc gap 22% low and 29% (27 cases). Over amorphous materials of all sorts, they were 1% high and 2% for 50 bond lengths, and 1% high and 13% for 53 coordination numbers. Between like materials the Tauc gap did no better than predicting no change. There were too few cases to judge dielectric constant κ. No formation energy or thermal conductivity was compared.", "properties": {"density": {"bar": "met", "least_change_taken_as_resolved": "10%"}, "Young's modulus": {"bar": "missed, with an error in a change of 20%, against a bar of 13% and 44% for predicting no change", "least_change_taken_as_resolved": "22%"}, "refractive index": {"bar": "missed, with an error in a change of 11%, against a bar of 3.5% and 22% for predicting no change", "least_change_taken_as_resolved": "13%"}, "mean bond length": {"bar": "missed, with an error in a change of 2.7% among films, against a bar of 2% and 22% for predicting no change", "least_change_taken_as_resolved": "4%"}, "mean coordination number": {"bar": "missed, with an error in a change of 13% (15% among films), against a bar of 10% and 69% for predicting no change", "least_change_taken_as_resolved": "17%"}}, "failed": {"Tauc gap, between like materials": "an error in a change of 29%, against a bar of 9% and 24% for predicting no change"}}, "atoms_in_the_cell": {"Ge": 8, "S": 66, "Sb": 26}, "density_g_per_cm3": 3.624, "mean_coordination": 2.56, "mean_bond_length_angstrom": 2.398, "formation_energy_ev_per_atom": -0.184, "failures": ["It gave no elastic constants. The learned potential, which proposes the ions' moves, kept sliding into other minima."], "structure_from_the_learned_potential": {"cubic_cell_side_angstrom": 13.824, "positions_angstrom": {"Ge": [[8.477, 8.288, 11.259], [11.394, 0.584, 0.796], [11.012, 7.435, 2.458], [0.26, 11.82, 8.987], [1.74, 5.932, 6.065], [2.418, 3.465, 12.636], [4.55, 8.718, 9.435], [13.026, 3.575, 6.005]], "S": [[2.974, 1.444, 9.164], [2.808, 1.311, 12.884], [10.889, 9.651, 2.806], [5.109, 3.528, 3.457], [9.902, 3.326, 9.298], [10.612, 3.946, 2.202], [9.608, 1.686, 13.76], [2.179, 11.855, 10.113], [1.18, 9.577, 2.623], [0.457, 3.624, 11.574], [13.302, 1.684, 0.756], [3.298, 4.861, 7.289], [6.258, 3.087, 13.759], [8.348, 12.239, 13.622], [0.361, 10.662, 7.117], [10.506, 13.677, 2.667], [2.53, 4.312, 0.854], [12.784, 11.104, 10.597], [5.082, 13.322, 2.12], [11.13, 4.695, 6.057], [5.898, 3.714, 8.741], [13.39, 13.818, 8.351], [8.48, 2.687, 10.626], [10.335, 9.416, 11.67], [7.899, 11.523, 2.938], [5.042, 11.902, 0.689], [5.498, 6.719, 9.37], [2.928, 7.955, 10.8], [7.564, 13.361, 12.101], [6.785, 7.366, 6.071], [0.28, 6.971, 7.347], [7.832, 3.841, 6.227], [12.936, 6.565, 3.106], [9.339, 6.507, 3.577], [12.581, 1.64, 5.104], [10.414, 1.793, 8.063], [11.262, 4.062, 12.458], [8.428, 6.088, 11.46], [2.695, 12.53, 5.504], [7.481, 0.546, 4.796], [11.768, 12.793, 13.153], [1.968, 1.452, 3.129], [8.163, 8.838, 9.104], [6.837, 9.013, 12.612], [10.712, 7.313, 0.224], [13.535, 12.481, 3.094], [0.861, 4.374, 4.728], [1.495, 12.33, 0.159], [2.914, 6.485, 3.144], [6.896, 0.41, 8.431], [12.726, 6.546, 10.334], [8.922, 3.185, 2.895], [3.693, 9.436, 7.532], [6.716, 6.592, 1.482], [5.391, 10.637, 10.224], [7.129, 11.12, 6.566], [0.061, 3.357, 8.134], [10.358, 8.467, 6.332], [9.238, 12.001, 9.483], [2.75, 7.523, 4.888], [0.507, 9.027, 12.935], [3.833, 4.43, 11.236], [11.145, 11.875, 5.737], [4.857, 10.257, 3.963], [3.923, 8.426, 0.472], [4.328, 13.697, 5.405]], "Sb": [[9.685, 0.657, 11.48], [6.178, 2.124, 6.79], [13.111, 5.597, 12.582], [6.751, 4.203, 1.885], [3.798, 2.215, 1.585], [0.203, 0.235, 12.703], [13.413, 12.929, 6.026], [8.679, 12.98, 7.262], [12.09, 9.694, 5.036], [7.682, 6.576, 8.21], [9.483, 5.208, 13.651], [2.131, 12.848, 2.903], [4.881, 2.36, 10.444], [9.884, 2.586, 5.66], [8.197, 0.068, 1.698], [10.861, 10.129, 9.348], [1.079, 7.358, 1.629], [6.089, 9.963, 1.877], [8.492, 8.535, 4.754], [6.221, 12.265, 4.603], [0.917, 5.641, 9.32], [2.72, 9.812, 12.421], [13.492, 10.786, 1.043], [5.534, 6.947, 13.074], [2.309, 2.595, 7.119], [4.049, 11.699, 8.438]]}}, "structure_relaxed_by_dft": {"cubic_cell_side_angstrom": 13.901, "positions_angstrom": {"Ge": [[8.507, 8.32, 11.212], [11.452, 0.499, 0.723], [11.196, 7.61, 2.422], [0.263, 11.918, 9.12], [1.666, 5.968, 6.155], [2.457, 3.46, 12.74], [4.559, 8.756, 9.514], [13.011, 3.655, 6.085]], "S": [[2.944, 1.418, 9.142], [2.862, 1.311, 13.076], [11.048, 9.804, 2.887], [5.02, 3.78, 3.647], [9.769, 3.349, 9.333], [10.888, 4.014, 2.55], [9.678, 1.622, 13.77], [2.156, 11.957, 10.315], [1.232, 9.675, 2.63], [0.449, 3.596, 11.744], [13.351, 1.646, 0.843], [3.213, 4.854, 7.371], [6.403, 3.346, 0.343], [8.448, 12.157, 13.576], [0.547, 10.844, 7.209], [10.471, 13.717, 2.6], [2.609, 4.443, 0.83], [12.837, 11.047, 10.627], [4.645, 13.286, 2.103], [11.074, 4.741, 6.105], [5.923, 3.653, 8.737], [13.395, 13.9, 8.462], [8.47, 2.626, 10.712], [10.217, 9.661, 11.652], [7.886, 11.552, 2.842], [4.995, 12.049, 0.583], [5.468, 6.732, 9.343], [2.906, 7.982, 10.858], [7.691, 13.302, 12.072], [6.833, 7.388, 5.955], [0.185, 6.988, 7.459], [7.782, 3.774, 6.131], [13.051, 6.698, 3.183], [9.517, 6.574, 3.443], [12.466, 1.714, 5.203], [10.517, 1.871, 8.238], [11.349, 4.122, 12.904], [8.916, 6.136, 11.349], [2.669, 12.042, 4.875], [7.304, 0.521, 4.682], [11.902, 12.858, 13.115], [2.09, 1.621, 3.28], [8.166, 8.848, 9.051], [6.842, 8.855, 12.602], [10.994, 7.569, 0.172], [13.613, 12.623, 3.08], [0.76, 4.423, 4.789], [1.594, 12.401, 0.222], [2.892, 6.56, 3.247], [7.012, 0.427, 8.324], [12.691, 6.472, 10.467], [9.436, 2.905, 3.116], [3.766, 9.605, 7.623], [6.598, 6.842, 1.69], [5.416, 10.639, 10.404], [7.257, 11.134, 6.497], [13.861, 3.38, 8.209], [10.397, 8.533, 6.327], [9.365, 12.171, 9.33], [2.659, 7.58, 4.998], [0.485, 9.174, 12.997], [3.883, 4.377, 11.318], [11.382, 11.968, 5.715], [5.011, 10.082, 3.822], [3.915, 8.442, 0.479], [4.107, 13.236, 5.537]], "Sb": [[9.794, 0.57, 11.458], [6.087, 2.061, 6.719], [13.236, 5.634, 12.731], [6.954, 4.457, 2.348], [4.049, 2.521, 1.679], [0.346, 0.348, 12.838], [13.626, 13.019, 6.125], [8.749, 13.069, 7.078], [12.222, 9.713, 5.11], [7.628, 6.599, 8.15], [9.563, 5.57, 13.714], [2.014, 13.231, 2.729], [4.878, 2.312, 10.424], [9.933, 2.59, 5.771], [8.217, 13.823, 1.514], [10.883, 10.209, 9.328], [1.122, 7.415, 1.688], [6.124, 10.015, 1.681], [8.563, 8.591, 4.708], [6.222, 12.201, 4.563], [0.826, 5.652, 9.42], [2.756, 9.836, 12.486], [13.614, 10.815, 1.034], [5.512, 6.848, 13.36], [2.193, 2.606, 7.16], [4.09, 11.813, 8.683]]}}, "run_times": ["melt and quench on a learned NEP in LAMMPS, and an anneal on PET-MAD-S 1.6, 6 runs (100 atoms): 1,486 to 1,521 s each on 4 vCPUs (AMD EPYC).", "r²SCAN+rVV10 relaxation in VASP, 6 runs (100 atoms): 598 to 2,750 s each on 16 vCPUs (AMD EPYC, Intel Xeon).", "r²SCAN response to a field in VASP, 2 runs (100 atoms): 1,577 to 2,558 s each on 16 vCPUs (AMD EPYC, Intel Xeon).", "r²SCAN+rVV10 force constants in VASP, 2 runs (100 atoms): 568 to 641 s each on 16 vCPUs (AMD EPYC, Intel Xeon).", "r²SCAN+rVV10 elastic constants in VASP, 5 runs (100 atoms): 799 to 2,207 s each on 16 vCPUs (AMD EPYC, Intel Xeon).", "HSE06 levels in VASP, 4 runs (100 atoms): 173 to 233 s each on 16 vCPUs (AMD EPYC).", "r²SCAN optical spectrum in VASP, 4 runs (100 atoms): 644 to 747 s each on 16 vCPUs (AMD EPYC).", "r²SCAN response to a field in VASP, with no result, 2 runs: 73 to 78 s each on 16 vCPUs (AMD EPYC, Intel Xeon).", "r²SCAN+rVV10 elastic constants in VASP, with no result: 221 s on 16 vCPUs (Intel Xeon)."]}